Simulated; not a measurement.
{"subject": "A step of wet etching: the Si–N bond of Si(OH)₃–NHSiH₃, attacked in water by HF with acetic acid, with 3 further water molecules", "context": "The cluster is a free molecule that stands for one site of silicon nitride, with no lattice to hold it. The etchant is met in HF diluted with acetic acid. Clusters and etchants are crossed systematically, so this needn't be a workable etch, and one step's rate isn't a film's etch rate.", "cluster_smiles": "O[Si:1](O)(O)[NH:2][SiH3]", "etchant_smiles": "[FH:3].CC(O)=O", "numbered_atoms": "1 is the centre, 2 leaves it, and 3 or an atom like it attacks. Protons on N, O, S and halogens are free to move, so the names are of the starting forms.", "total_charge": 0, "method": {"search": "A learned potential (OrbMol-v2), with a correction for the solvent that we fitted to DFT, searched at random for the complexes, intermediates and saddles, with protons passing directly or by way of the other molecules. It kept only paths on which the named etchant breaks the named bond, though a water may bind the centre too, and which leave the cluster's other bonds whole. So an attack by another of the molecules, on another bond or on a capping group may be faster. Most of that search ran on a quicker network that we taught to copy the potential, which then refined the lowest. All structures are closed shells, so no path by way of radicals, or of the solid's own electrons and holes, was searched.", "structures_and_vibrations": "B3LYP-D4 in PySCF, in a C-PCM continuum of water with SMD's radii (but at least 2 Å for metals), then converged the lowest candidates, followed each saddle downhill to both its ends by relaxations in short steps, and gave the vibrations, by differences of its forces. Its basis is def2-SVP on H to F, and def2-TZVP on heavier atoms without the main groups' f functions, with diffuse functions on N, chalcogens and halogens. Every structure, vibration and energy here is from DFT or beyond. ", "energies": "Final energies are single points by PySCF, in the def2-TZVPD basis with density fitting, in SMD's continuum of water at 25 °C, with SMD18's radii for Br and I and at least 2 Å for each metal. Elements past Kr have def2's scalar-relativistic core potentials, and there is no other relativity, no spin–orbit coupling and no counterpoise correction. The second continuum is C-PCM, with 1.2 times the van der Waals radii (1.32 Å for H, and at least 2.4 Å for metals) and no surface tensions. The values in a vacuum are on the same structures. There most ions with two or more negative charges don't bind their last electrons, which only the basis holds in. CCSD(T) is a composite estimate of its basis limit in a vacuum, with ωB97M-V's solvation energy added: Hartree–Fock in quadruple zeta, MP2's correlation extrapolated from triple and quadruple zeta (both by PySCF), and Psi4's DLPNO-CCSD(T) less its local MP2 in triple zeta, with its normal cut-offs, but for a tight one on pairs and looser ones on triples. The bases are jun-cc-pV(n+d)Z for H, B to F and Al to Cl, cc-pwCVnZ for the d block, and aug-cc-pwCVnZ less its highest diffuse shell for the heavier p block, with core potentials from Cu on. The d block's outer cores and the heavier p block's d shells are correlated, and other cores are frozen. On 14 small reactions of ours, the local approximation was 0.014 eV (0.6% of their mean size) from canonical CCSD(T) on average, and at most 0.04 eV (3%), and bound every complex a little too weakly.", "charges_and_bond_orders": "Charges, Wiberg's bond orders (both in intrinsic atomic orbitals) and frontier levels are ωB97M-V's in SMD. Atoms are numbered by their lines in that point's own structure, and angles are in degrees.", "free_energies": "A free energy adds to each method's energy the zero-point and thermal terms of a rigid rotor and harmonic oscillator, with Grimme's free-rotor entropy for soft modes, at 1 mol/L. Each state is the lowest arrangement that was found for it, with no symmetry number or entropy of conformers, so values are for one bond. Changes of conformer and of hydrogen bonds, the moves of protons away from an intermediate's centre or within the reactants' and products' complexes, and a metal's uptake of water are all taken to be fast.", "barriers_and_rates": "The barrier is the largest rise in free energy along the path, from the separate reactants, their complex, or any intermediate that is reached before that rise's top. B3LYP-D4, with estimated thermal terms, judges which minima off the path are so reached. But where such a minimum seemed deep enough to raise the barrier, and its way in lay within about 30 kJ/mol of that top, ωB97M-V at 25 °C settles it for all methods. Every method's barrier is along the path that is lowest by ωB97M-V, which needn't be its own lowest. Rates are Eyring's, with no tunnelling or recrossing. The continuum is that of pure water at 25 °C at every temperature, which is a rough stand-in for a hot or concentrated bath, and its own entropy is counted in the energy. Bringing molecules together costs a gas's entropy here, so a barrier from the separate reactants probably grows too fast with temperature, by roughly 15 kJ/mol in 100 K, and these rates give no reliable activation energy."}, "known_errors": "These calculations missed their check against measurements, in every method. On 31 measured rates of molecules in water, ωB97M-V's barriers are 13 kJ/mol (17%) off on average, which is over a hundredfold in rate. It orders 49 of 53 clearly different pairs of molecules' rates rightly, but its differences are about as far off as the measured ones are large. Against 19 etch rates of Si, Ge and their compounds, each taken as one site's barrier, it's 27 kJ/mol (30%) off, and orders only 16 of 21 clear pairs rightly, so it doesn't predict selectivities. Its 22 activation energies are 30 kJ/mol (51%) too low on average. No molecule tested an oxidation, fluoride's attack on Si, or any bond of Si or Ge but Si–O, and nothing tested HfO₂, ZrO₂, a low-k film or any III–V compound but AlN. For Si–N bonds, ωB97M-V's barriers are 38 kJ/mol (40%) too low on average against six etch rates of silicon nitride, and they wrongly make it faster than silica in dilute HF. In our own tests, three new searches in place of the one, with an earlier and less thorough way of following them up, moved 102 barriers by 4 kJ/mol (6%) on average, 13 of them by over 10, and by at most 26. Converging and vibrating the structures again in a triple-zeta basis on every atom moved 21 smaller cases' barriers by 1.2 kJ/mol (1.4%) on average, and by at most 4. The forces leave out the grid's response. Adding it, on a finer grid, moved 34 structures' free energies by 0.3 kJ/mol on average (0.4% of a typical barrier), and by at most 3.", "separate_reactants": {"about": "The zero of every level is the cluster alone at 1 mol/L, and the etchant together with its waters at 1 mol/L, each in the continuum. That leaves out the coming together of C₂H₄O₂ and HF from a dilute bath, whose free energy is +5 kJ/mol by ωB97M-V at 1 mol/L, from three waters round each.", "cluster": {"centre": "Si2", "centre's_charge": 1.91, "centre's_neighbours": [{"atoms": "Si2–N5", "group": "NH(Si), which leaves", "length_ang": 1.702, "bond_order": 0.78, "charge": -1.22, "hydrogen_bonds_accepted": 0}, {"atoms": "Si2–O1", "group": "OH", "length_ang": 1.643, "bond_order": 0.74, "charge": -0.91, "hydrogen_bonds_accepted": 0, "angle_from_the_leaving_atom": 114}, {"atoms": "Si2–O3", "group": "OH", "length_ang": 1.643, "bond_order": 0.74, "charge": -0.91, "hydrogen_bonds_accepted": 0, "angle_from_the_leaving_atom": 103}, {"atoms": "Si2–O4", "group": "OH", "length_ang": 1.643, "bond_order": 0.74, "charge": -0.91, "hydrogen_bonds_accepted": 0, "angle_from_the_leaving_atom": 115}], "highest_filled_eV": -9.897, "lowest_empty_eV": 0.642}, "etchant_with_its_waters": {"molecules": "C₂H₄O₂ + HF + 3 H₂O", "highest_filled_eV": -10.749}}, "mechanism": "associative: the centre takes a new group, and the bond breaks afterwards", "lowest_path_found": [{"point": "the reactants' complex", "molecules": "Si₂H₇NO₃ + C₂H₄O₂ + F⁻ + H₃O⁺ + 2 H₂O", "free_energy_at_25_C_kJ_per_mol": {"ωB97M-V": 25.1, "PBE0-D3(BJ)": 19.4, "r²SCAN-D4": 15.3, "LC-ωPBE-D3(BJ)": 25.3, "ωB97M-V in C-PCM": 29.5}, "energy_without_thermal_terms_by_ωB97M-V_kJ_per_mol": -44.7, "centre": "Si2", "centre's_charge": 1.88, "centre's_neighbours": [{"atoms": "Si2–N5", "group": "NH(Si), which leaves", "length_ang": 1.7, "bond_order": 0.8, "charge": -1.2, "hydrogen_bonds_accepted": 0}, {"atoms": "Si2–O1", "group": "OH", "length_ang": 1.64, "bond_order": 0.77, "charge": -0.93, "hydrogen_bonds_accepted": 0, "angle_from_the_leaving_atom": 112}, {"atoms": "Si2–O3", "group": "OH", "length_ang": 1.661, "bond_order": 0.69, "charge": -0.88, "hydrogen_bonds_accepted": 1, "angle_from_the_leaving_atom": 109}, {"atoms": "Si2–O4", "group": "OH", "length_ang": 1.636, "bond_order": 0.76, "charge": -0.94, "hydrogen_bonds_accepted": 0, "angle_from_the_leaving_atom": 105}]}, {"point": "saddle 1", "what": "Between the two ends of its descents, Si2–F7 forms.", "unstable_mode_per_cm": "70i", "that_mode_mostly_changes": ["Si2–F7"], "free_energy_at_25_C_kJ_per_mol": {"ωB97M-V": 36.2, "PBE0-D3(BJ)": 36.8, "r²SCAN-D4": 30.0, "LC-ωPBE-D3(BJ)": 36.3, "ωB97M-V in C-PCM": 37.7}, "energy_without_thermal_terms_by_ωB97M-V_kJ_per_mol": -30.1, "centre": "Si2", "centre's_charge": 1.89, "centre's_neighbours": [{"atoms": "Si2–N5", "group": "NH₂(Si), which leaves", "length_ang": 1.837, "bond_order": 0.55, "charge": -0.96, "hydrogen_bonds_accepted": 0}, {"atoms": "Si2–O1", "group": "OH", "length_ang": 1.617, "bond_order": 0.81, "charge": -0.92, "hydrogen_bonds_accepted": 0, "angle_from_the_leaving_atom": 100}, {"atoms": "Si2–O3", "group": "OH", "length_ang": 1.623, "bond_order": 0.76, "charge": -0.9, "hydrogen_bonds_accepted": 1, "angle_from_the_leaving_atom": 98}, {"atoms": "Si2–O4", "group": "OH", "length_ang": 1.634, "bond_order": 0.77, "charge": -0.91, "hydrogen_bonds_accepted": 0, "angle_from_the_leaving_atom": 99}, {"atoms": "Si2–F7", "group": "F", "length_ang": 2.525, "bond_order": 0.12, "charge": -0.65, "hydrogen_bonds_accepted": 2, "angle_from_the_leaving_atom": 173}]}, {"point": "intermediate 1", "what": "an adduct", "molecules": "Si₂H₈NO₃F + C₂H₄O₂ + 3 H₂O", "free_energy_at_25_C_kJ_per_mol": {"ωB97M-V": -13.2, "PBE0-D3(BJ)": -7.3, "r²SCAN-D4": -13.0, "LC-ωPBE-D3(BJ)": -10.1, "ωB97M-V in C-PCM": -8.8}, "energy_without_thermal_terms_by_ωB97M-V_kJ_per_mol": -90.0, "centre": "Si2", "centre's_charge": 1.89, "centre's_neighbours": [{"atoms": "Si2–N5", "group": "NH₂(Si), which leaves", "length_ang": 1.96, "bond_order": 0.42, "charge": -0.95, "hydrogen_bonds_accepted": 0}, {"atoms": "Si2–O1", "group": "OH", "length_ang": 1.669, "bond_order": 0.68, "charge": -0.89, "hydrogen_bonds_accepted": 1, "angle_from_the_leaving_atom": 87}, {"atoms": "Si2–O3", "group": "OH", "length_ang": 1.666, "bond_order": 0.71, "charge": -0.91, "hydrogen_bonds_accepted": 0, "angle_from_the_leaving_atom": 87}, {"atoms": "Si2–O4", "group": "OH", "length_ang": 1.667, "bond_order": 0.72, "charge": -0.92, "hydrogen_bonds_accepted": 0, "angle_from_the_leaving_atom": 87}, {"atoms": "Si2–F7", "group": "F", "length_ang": 1.724, "bond_order": 0.5, "charge": -0.62, "hydrogen_bonds_accepted": 1, "angle_from_the_leaving_atom": 179}]}, {"point": "saddle 2", "what": "Between the two ends of its descents, Si2–N5 breaks.", "unstable_mode_per_cm": "137i", "that_mode_mostly_changes": ["Si2–N5"], "free_energy_at_25_C_kJ_per_mol": {"ωB97M-V": -4.8, "PBE0-D3(BJ)": 5.0, "r²SCAN-D4": -5.9, "LC-ωPBE-D3(BJ)": 5.0, "ωB97M-V in C-PCM": 3.5}, "energy_without_thermal_terms_by_ωB97M-V_kJ_per_mol": -81.2, "centre": "Si2", "centre's_charge": 1.94, "centre's_neighbours": [{"atoms": "Si2–N5", "group": "NH₂(Si), which leaves", "length_ang": 2.429, "bond_order": 0.2, "charge": -0.98, "hydrogen_bonds_accepted": 0}, {"atoms": "Si2–O1", "group": "OH", "length_ang": 1.629, "bond_order": 0.78, "charge": -0.94, "hydrogen_bonds_accepted": 0, "angle_from_the_leaving_atom": 85}, {"atoms": "Si2–O3", "group": "OH", "length_ang": 1.644, "bond_order": 0.73, "charge": -0.89, "hydrogen_bonds_accepted": 1, "angle_from_the_leaving_atom": 85}, {"atoms": "Si2–O4", "group": "OH", "length_ang": 1.653, "bond_order": 0.72, "charge": -0.91, "hydrogen_bonds_accepted": 0, "angle_from_the_leaving_atom": 78}, {"atoms": "Si2–F7", "group": "F", "length_ang": 1.654, "bond_order": 0.56, "charge": -0.62, "hydrogen_bonds_accepted": 0, "angle_from_the_leaving_atom": 176}]}, {"point": "the products' complex", "molecules": "SiH₃O₃F + C₂H₃O₂⁻ + SiH₆N⁺ + 3 H₂O", "free_energy_at_25_C_kJ_per_mol": {"ωB97M-V": -39.9, "PBE0-D3(BJ)": -46.5, "r²SCAN-D4": -50.9, "LC-ωPBE-D3(BJ)": -36.6, "ωB97M-V in C-PCM": -37.9}, "energy_without_thermal_terms_by_ωB97M-V_kJ_per_mol": -113.0, "centre": "Si2", "centre's_charge": 1.99, "centre's_neighbours": [{"atoms": "Si2–N5", "group": "NH₃(Si), which leaves", "length_ang": 4.283, "bond_order": 0, "charge": -0.8, "hydrogen_bonds_accepted": 0}, {"atoms": "Si2–O1", "group": "OH", "length_ang": 1.623, "bond_order": 0.77, "charge": -0.94, "hydrogen_bonds_accepted": 1}, {"atoms": "Si2–O3", "group": "OH", "length_ang": 1.629, "bond_order": 0.76, "charge": -0.93, "hydrogen_bonds_accepted": 1}, {"atoms": "Si2–O4", "group": "OH", "length_ang": 1.617, "bond_order": 0.8, "charge": -0.93, "hydrogen_bonds_accepted": 0}, {"atoms": "Si2–F7", "group": "F", "length_ang": 1.614, "bond_order": 0.61, "charge": -0.59, "hydrogen_bonds_accepted": 0}]}], "barrier": {"at_25_C_kJ_per_mol": {"ωB97M-V": 36.2, "PBE0-D3(BJ)": 36.8, "r²SCAN-D4": 30.0, "LC-ωPBE-D3(BJ)": 36.3, "ωB97M-V in C-PCM": 37.7}, "range_over_the_methods_kJ_per_mol": 7.7, "that_range_as_percent_of_ωB97M-V's_barrier": 21, "by_ωB97M-V_it_runs": "from the separate reactants to saddle 1", "its_parts_by_ωB97M-V_kJ_per_mol": {"energy_in_a_vacuum": -42.3, "the_continuum": 12.2, "zero_point_energy": 11.2, "thermal_enthalpy": -0.5, "minus_T_times_entropy": 55.5}, "the_same_rise_by_the_structures'_B3LYP-D4_kJ_per_mol": 31.1}, "rates": [{"celsius": 25, "barrier_by_ωB97M-V_kJ_per_mol": 36.2, "log10_of_the_rate_per_second_with_1_mol_per_L_of_etchant_with_its_parts_together": {"ωB97M-V": 6.5, "PBE0-D3(BJ)": 6.3, "r²SCAN-D4": 7.5, "LC-ωPBE-D3(BJ)": 6.4, "ωB97M-V in C-PCM": 6.2}}, {"celsius": 80, "barrier_by_ωB97M-V_kJ_per_mol": 47.0, "log10_of_the_rate_per_second_with_1_mol_per_L_of_etchant_with_its_parts_together": {"ωB97M-V": 5.9, "PBE0-D3(BJ)": 5.8, "r²SCAN-D4": 6.8, "LC-ωPBE-D3(BJ)": 5.9, "ωB97M-V in C-PCM": 5.7}}], "ways_into_side_wells": [{"from": "the reactants' complex", "to": "an adduct", "point": "saddle 3", "what": "Between the two ends of its descents, Si2–F7 forms and H16 moves from O13 to O3.", "unstable_mode_per_cm": "131i", "that_mode_mostly_changes": ["Si2–F7"], "free_energy_at_25_C_kJ_per_mol": {"ωB97M-V": 50.4, "PBE0-D3(BJ)": 50.4, "r²SCAN-D4": 41.2, "LC-ωPBE-D3(BJ)": 51.4, "ωB97M-V in C-PCM": 57.7}, "energy_without_thermal_terms_by_ωB97M-V_kJ_per_mol": -8.1, "centre": "Si2", "centre's_charge": 1.88, "centre's_neighbours": [{"atoms": "Si2–N5", "group": "NH(Si), which leaves", "length_ang": 1.709, "bond_order": 0.78, "charge": -1.2, "hydrogen_bonds_accepted": 0}, {"atoms": "Si2–O1", "group": "OH", "length_ang": 1.657, "bond_order": 0.73, "charge": -0.92, "hydrogen_bonds_accepted": 0, "angle_from_the_leaving_atom": 121}, {"atoms": "Si2–O3", "group": "OH", "length_ang": 1.67, "bond_order": 0.67, "charge": -0.86, "hydrogen_bonds_accepted": 1, "angle_from_the_leaving_atom": 117}, {"atoms": "Si2–O4", "group": "OH", "length_ang": 1.672, "bond_order": 0.69, "charge": -0.94, "hydrogen_bonds_accepted": 0, "angle_from_the_leaving_atom": 100}, {"atoms": "Si2–F7", "group": "F", "length_ang": 2.294, "bond_order": 0.16, "charge": -0.65, "hydrogen_bonds_accepted": 1, "angle_from_the_leaving_atom": 79}], "other_changing_bonds": [{"atoms": "O3–H16", "length_ang": 1.458, "bond_order": 0.22}, {"atoms": "O13–H16", "length_ang": 1.049, "bond_order": 0.61}], "other_imaginary_modes_counted_as_real_per_cm": ["26i", "6i"]}, {"from": "the reactants' complex", "to": "an adduct", "point": "saddle 4", "what": "Between the two ends of its descents, Si2–F7 forms.", "unstable_mode_per_cm": "137i", "that_mode_mostly_changes": ["Si2–F7"], "free_energy_at_25_C_kJ_per_mol": {"ωB97M-V": 48.5, "PBE0-D3(BJ)": 48.6, "r²SCAN-D4": 39.6, "LC-ωPBE-D3(BJ)": 51.4, "ωB97M-V in C-PCM": 58.3}, "energy_without_thermal_terms_by_ωB97M-V_kJ_per_mol": -22.1, "centre": "Si2", "centre's_charge": 1.87, "centre's_neighbours": [{"atoms": "Si2–N5", "group": "NH(Si), which leaves", "length_ang": 1.728, "bond_order": 0.74, "charge": -1.18, "hydrogen_bonds_accepted": 1}, {"atoms": "Si2–O1", "group": "OH", "length_ang": 1.654, "bond_order": 0.74, "charge": -0.92, "hydrogen_bonds_accepted": 0, "angle_from_the_leaving_atom": 121}, {"atoms": "Si2–O3", "group": "OH", "length_ang": 1.665, "bond_order": 0.68, "charge": -0.87, "hydrogen_bonds_accepted": 1, "angle_from_the_leaving_atom": 116}, {"atoms": "Si2–O4", "group": "OH", "length_ang": 1.67, "bond_order": 0.69, "charge": -0.94, "hydrogen_bonds_accepted": 0, "angle_from_the_leaving_atom": 99}, {"atoms": "Si2–F7", "group": "F", "length_ang": 2.279, "bond_order": 0.17, "charge": -0.65, "hydrogen_bonds_accepted": 1, "angle_from_the_leaving_atom": 79}], "other_imaginary_modes_counted_as_real_per_cm": ["6i"]}, {"from": "an adduct", "to": "an adduct", "point": "saddle 5", "what": "Between the two ends of its descents, H31 moves from O13 to O14 and H32 moves from O14 to O4.", "unstable_mode_per_cm": "597i", "that_mode_mostly_changes": ["O13–H31", "O14–H31"], "free_energy_at_25_C_kJ_per_mol": {"ωB97M-V": 34.9, "PBE0-D3(BJ)": 30.8, "r²SCAN-D4": 20.1, "LC-ωPBE-D3(BJ)": 34.7, "ωB97M-V in C-PCM": 37.0}, "energy_without_thermal_terms_by_ωB97M-V_kJ_per_mol": -35.3, "centre": "Si2", "centre's_charge": 1.86, "centre's_neighbours": [{"atoms": "Si2–N5", "group": "NH(Si), which leaves", "length_ang": 1.731, "bond_order": 0.75, "charge": -1.19, "hydrogen_bonds_accepted": 0}, {"atoms": "Si2–O1", "group": "OH", "length_ang": 1.709, "bond_order": 0.64, "charge": -0.86, "hydrogen_bonds_accepted": 1, "angle_from_the_leaving_atom": 124}, {"atoms": "Si2–O3", "group": "OH", "length_ang": 1.702, "bond_order": 0.65, "charge": -0.88, "hydrogen_bonds_accepted": 1, "angle_from_the_leaving_atom": 122}, {"atoms": "Si2–O4", "group": "OH", "length_ang": 1.755, "bond_order": 0.55, "charge": -0.88, "hydrogen_bonds_accepted": 1, "angle_from_the_leaving_atom": 92}, {"atoms": "Si2–F7", "group": "F", "length_ang": 1.758, "bond_order": 0.45, "charge": -0.65, "hydrogen_bonds_accepted": 0, "angle_from_the_leaving_atom": 89}], "other_changing_bonds": [{"atoms": "O4–H32", "length_ang": 1.451, "bond_order": 0.23}, {"atoms": "O13–H31", "length_ang": 1.259, "bond_order": 0.38}, {"atoms": "O14–H31", "length_ang": 1.168, "bond_order": 0.46}, {"atoms": "O14–H32", "length_ang": 1.057, "bond_order": 0.6}]}], "net_reaction": {"about": "That bond's reaction with the neutral reagent, between separate molecules in the continuum with no explicit water, each at 1 mol/L but for water, which is pure. Against eight measured equilibria, ωB97M-V's net reactions are 28 kJ/mol (109%) too favourable for the four in which HF replaces a borate's OH, and 6 (47%) off on average for the rest. Against the NBS tables (Wagman et al., J. Phys. Chem. Ref. Data 11, Suppl. 2, 1982), ωB97M-V in SMD hydrates a lone HF 14 kJ/mol (43%) too weakly, and a water 4 kJ/mol (16%) too strongly, which by itself makes the side with HF too high.", "smiles": "F + O[Si](O)(O)N[SiH3] >> N[SiH3] + O[Si](O)(O)F", "free_energy_at_25_C_kJ_per_mol": {"ωB97M-V": -71.6, "PBE0-D3(BJ)": -68.0, "r²SCAN-D4": -76.7, "LC-ωPBE-D3(BJ)": -66.6, "CCSD(T)": -71.5, "ωB97M-V in C-PCM": -73.3}, "energy_without_thermal_terms_by_ωB97M-V_kJ_per_mol": -62.4}, "other_saddles_or_held_points": {"about": "These are the structures' own B3LYP-D4 energies, with no thermal terms, above the reactants' complex. None is on the paths above.", "list": [{"between": ["intermediate 1", "an adduct"], "is_a_saddle": true, "energy_kJ_per_mol": 15.7, "changing_bonds_ang": ["O–H 1.18", "O–H 1.24"]}, {"between": ["an adduct", "an adduct"], "is_a_saddle": true, "energy_kJ_per_mol": 25.2, "changing_bonds_ang": ["N–H 1.29", "O–H 1.24"]}]}, "starts_in_the_search": 8857, "series": ["Si–NHSiH₃, with NH₂ or OH on the centre, in which what changes is the number of OH groups on the centre", "Si–NHSiH₃, with OH or F on the centre, in which what changes is the number of F groups on the centre", "Si(OH)–NHSiH₃, with OH or NHSiH₃ on the centre, in which what changes is the number of NHSiH₃ groups on the centre", "Si(OH)₃ bound to N, in which what changes is the group that leaves", "Si(OH)₃ bound to SiH₃ through a bridge, in which what changes is the bridge", "Si(OH)₃–NHSiH₃ with each etchant"], "structures_ang": {"the separate cluster": ["O 0.000 -0.064 -2.437", "Si -0.489 0.270 -0.905", "O 0.130 1.678 -0.326", "O -2.114 0.338 -1.137", "N 0.019 -0.865 0.258", "Si 0.918 -0.615 1.723", "H 0.947 -0.204 -2.588", "H -0.049 2.507 -0.793", "H -2.675 0.465 -0.358", "H -0.240 -1.836 0.075", "H 2.266 -0.049 1.460", "H 1.068 -1.937 2.377", "H 0.219 0.311 2.650"], "the reactants' complex": ["O 2.783 -0.133 -0.966", "Si 1.628 -0.206 0.196", "O 0.652 1.127 0.029", "O 0.759 -1.589 0.111", "N 2.298 -0.193 1.758", "Si 2.221 -1.408 2.995", "F -0.342 -1.932 -2.254", "C -3.397 0.786 2.659", "C -2.425 0.701 1.521", "O -1.322 1.394 1.709", "O -2.638 0.034 0.507", "O 0.028 1.711 -2.556", "O -1.815 -0.078 -1.972", "O 1.513 -0.401 -3.391", "H 2.474 -0.207 -1.902", "H 0.469 1.466 -0.882", "H 0.338 -1.814 -0.758", "H 2.786 0.661 2.030", "H 3.047 -0.932 4.131", "H 0.834 -1.640 3.475", "H 2.749 -2.711 2.518", "H -1.177 -0.955 -2.102", "H -2.936 0.347 3.558", "H -4.324 0.254 2.416", "H -3.610 1.843 2.883", "H -0.635 1.274 0.975", "H -0.050 2.545 -3.043", "H 0.627 1.117 -3.071", "H -1.237 0.706 -2.217", "H -2.043 0.009 -0.995", "H 0.847 -1.086 -3.132", "H 1.899 -0.687 -4.232"], "saddle 1": ["O 0.114 -2.083 -1.515", "Si -0.282 -0.540 -1.240", "O -0.488 -0.082 0.303", "O 0.248 0.591 -2.293", "N -2.050 -0.577 -1.739", "Si -3.257 -1.391 -0.629", "F 2.169 -0.227 -0.720", "C 2.920 0.935 3.717", "C 2.302 0.506 2.418", "O 3.075 0.657 1.371", "O 1.158 0.041 2.345", "O 2.698 -2.714 -1.157", "O -1.822 2.351 0.707", "O -3.001 2.044 -1.749", "H 1.049 -2.409 -1.425", "H 0.242 -0.086 0.987", "H 1.197 0.773 -2.167", "H -2.381 0.421 -1.863", "H -4.440 -1.674 -1.465", "H -3.552 -0.419 0.437", "H -2.632 -2.624 -0.120", "H -2.116 -0.993 -2.679", "H 2.198 0.851 4.537", "H 3.277 1.973 3.629", "H 3.797 0.302 3.924", "H 2.645 0.292 0.493", "H 2.730 -1.736 -0.986", "H 3.195 -2.851 -1.978", "H -2.452 2.271 1.439", "H -1.361 1.484 0.671", "H -2.616 2.280 -0.868", "H -2.566 2.633 -2.384"], "intermediate 1": ["O 0.323 -1.073 -0.091", "Si 1.779 -0.331 0.249", "O 3.210 -1.068 -0.182", "O 1.740 1.247 0.784", "N 1.737 0.392 -1.573", "Si 2.084 -0.743 -2.928", "F 1.854 -0.963 1.851", "C -3.166 2.040 -1.373", "C -1.879 1.275 -1.324", "O -0.924 1.484 -2.066", "O -1.858 0.332 -0.389", "O -0.380 -0.832 3.536", "O -1.932 1.150 2.377", "O -0.934 -2.728 1.628", "H -0.983 -0.180 -0.368", "H 3.616 -1.611 0.509", "H 1.740 1.345 1.747", "H 2.400 1.175 -1.611", "H 1.379 -0.225 -4.123", "H 3.542 -0.746 -3.158", "H 1.577 -2.083 -2.582", "H 0.489 -0.761 3.097", "H -3.127 2.812 -2.149", "H -3.996 1.344 -1.571", "H -3.352 2.500 -0.389", "H 0.804 0.823 -1.719", "H -0.827 -2.152 2.426", "H -0.909 -0.090 3.157", "H -1.976 0.923 1.427", "H -1.512 2.024 2.401", "H -0.043 -1.728 0.562", "H -0.476 -3.553 1.848"], "saddle 2": ["O 3.124 -0.350 -0.203", "Si 2.297 0.474 0.933", "O 0.857 -0.126 1.450", "O 2.578 2.097 1.071", "N 1.005 1.353 -0.926", "Si -0.009 2.742 -0.526", "F 3.175 -0.018 2.245", "C -3.748 0.514 0.691", "C -2.501 -0.314 0.681", "O -2.521 -1.346 1.496", "O -1.518 -0.040 -0.017", "O 2.022 -1.239 -2.494", "O -0.269 -2.691 1.474", "O -0.253 -2.211 -1.311", "H 2.713 -0.612 -1.068", "H 0.067 -0.040 0.877", "H 3.109 2.350 1.842", "H 1.745 1.602 -1.588", "H 0.824 3.957 -0.675", "H -0.505 2.639 0.862", "H -1.171 2.842 -1.444", "H 0.485 0.581 -1.349", "H -3.742 1.130 1.606", "H -3.775 1.174 -0.184", "H -4.641 -0.127 0.727", "H 0.342 -1.946 1.661", "H 2.552 -1.981 -2.824", "H 1.193 -1.648 -2.143", "H -0.175 -2.810 0.504", "H -1.643 -1.867 1.483", "H -0.889 -2.663 -1.887", "H -0.728 -1.426 -0.964"], "the products' complex": ["O 1.444 -1.845 0.972", "Si 0.640 -2.672 -0.170", "O 0.179 -1.685 -1.382", "O -0.597 -3.515 0.444", "N -0.842 1.334 0.151", "Si -1.090 3.114 0.402", "F 1.612 -3.806 -0.782", "C 3.270 2.082 -1.155", "C 2.502 0.827 -0.801", "O 2.951 0.064 0.097", "O 1.404 0.621 -1.419", "O -2.571 -1.900 1.315", "O -0.520 -0.311 2.412", "O -2.430 -0.688 -1.128", "H -1.308 -0.863 2.216", "H 0.670 -0.800 -1.426", "H -1.366 -3.007 0.816", "H -0.706 0.801 1.050", "H -1.261 3.706 -0.938", "H 0.127 3.598 1.080", "H -2.297 3.255 1.239", "H 0.003 1.130 -0.431", "H 3.337 2.191 -2.248", "H 2.706 2.949 -0.773", "H 4.273 2.085 -0.711", "H -1.624 0.852 -0.338", "H -2.745 -1.452 0.452", "H -3.421 -2.245 1.626", "H 0.230 -0.843 2.073", "H -3.032 -0.770 -1.883", "H 2.048 -1.092 0.640", "H -1.586 -1.116 -1.399"], "saddle 3": ["O -2.861 -1.919 1.035", "Si -1.618 -1.005 1.637", "O -1.119 0.187 0.578", "O -2.433 -0.081 2.766", "N -0.418 -1.706 2.631", "Si 0.906 -2.753 2.258", "F -0.527 -2.352 0.134", "C 2.240 -0.599 -3.115", "C 1.245 -0.831 -2.017", "O 0.722 0.109 -1.395", "O 0.984 -2.076 -1.740", "O -0.574 4.081 -0.719", "O -1.574 2.614 1.012", "O 1.318 2.706 -1.974", "H -2.554 -2.516 0.335", "H -1.359 1.604 0.828", "H -3.280 0.293 2.490", "H -0.480 -1.426 3.610", "H 0.534 -4.128 1.843", "H 1.634 -2.900 3.554", "H 1.890 -2.200 1.296", "H 0.320 -2.172 -0.928", "H 3.211 -0.367 -2.646", "H 2.356 -1.488 -3.746", "H 1.942 0.271 -3.716", "H -0.457 0.007 -0.136", "H -1.235 4.328 -1.386", "H 0.147 3.586 -1.212", "H -1.181 2.852 1.870", "H -1.141 3.238 0.257", "H 1.155 1.751 -1.771", "H 2.206 2.893 -1.635"], "saddle 4": ["O -2.075 -2.918 -0.123", "Si -1.565 -1.562 0.675", "O -1.598 -0.171 -0.239", "O -2.861 -1.295 1.696", "N -0.312 -1.648 1.861", "Si 1.347 -2.146 1.663", "F 0.233 -2.010 -0.652", "C 2.292 1.256 -3.171", "C 1.351 0.420 -2.357", "O 0.305 0.871 -1.869", "O 1.719 -0.820 -2.177", "O -0.170 3.329 -0.815", "O -1.561 2.109 0.950", "O 0.004 1.150 2.747", "H -1.424 -3.212 -0.779", "H -1.699 1.215 0.470", "H -3.741 -1.303 1.294", "H -0.681 -1.844 2.794", "H 1.560 -3.503 1.105", "H 1.870 -2.193 3.061", "H 2.173 -1.151 0.944", "H 1.066 -1.323 -1.535", "H 1.811 2.192 -3.479", "H 3.172 1.489 -2.548", "H 2.645 0.693 -4.046", "H -0.862 0.001 -0.875", "H -0.691 3.907 -1.395", "H 0.053 2.534 -1.359", "H -0.939 1.854 1.725", "H -1.023 2.682 0.281", "H -0.321 1.197 3.660", "H -0.078 0.198 2.491"], "saddle 5": ["O 1.203 -1.277 -1.340", "Si 0.596 -1.492 0.242", "O 0.986 -0.238 1.325", "O -0.900 -0.701 -0.223", "N -0.249 -2.911 0.761", "Si 0.419 -4.340 1.456", "F 2.106 -2.288 0.663", "C 0.545 3.115 -3.179", "C 0.398 1.844 -2.401", "O -0.344 1.731 -1.420", "O 1.134 0.847 -2.840", "O -0.937 3.448 0.649", "O -0.787 1.419 2.399", "O -2.529 -0.018 1.541", "H 2.102 -1.620 -1.449", "H -0.033 0.859 2.047", "H -0.749 0.157 -0.677", "H -1.260 -2.905 0.641", "H 1.334 -5.084 0.550", "H -0.722 -5.244 1.770", "H 1.156 -4.098 2.725", "H 1.083 0.026 -2.238", "H -0.180 3.863 -2.838", "H 1.569 3.498 -3.041", "H 0.412 2.912 -4.253", "H 1.827 -0.372 1.785", "H -0.720 2.959 -0.178", "H -0.250 4.128 0.733", "H -0.813 2.227 1.810", "H -2.729 -0.744 2.155", "H -1.762 0.705 2.043", "H -1.908 -0.404 0.778"]}, "run_times": ["search by a learned potential (OrbMol-v2) plus a model of solvation (32 atoms): 816 s on 32 vCPUs (AMD EPYC).", "convergence of saddles, with the descents to their ends, by B3LYP-D4 in C-PCM water, in PySCF, 7 runs (32 atoms): 710 to 1,192 s each on 16 vCPUs (AMD EPYC).", "relaxation of the lowest candidates by B3LYP-D4 in C-PCM water, in PySCF, 4 runs (32 atoms): 101 to 716 s each on 16 vCPUs (AMD EPYC, Intel Xeon).", "vibrations by B3LYP-D4 in C-PCM water, in PySCF, 8 runs (32 atoms): 665 to 1,208 s each on 32 vCPUs (AMD EPYC, Intel Xeon).", "def2-TZVPD single points in PySCF, in four functionals in SMD water, and in ωB97M-V also in C-PCM and a vacuum, 10 runs (32 atoms): 654 to 1,136 s each on 8 vCPUs (AMD EPYC, Intel Xeon).", "search by a learned potential (OrbMol-v2) plus a model of solvation, 3 runs (13 to 19 atoms): 157 to 799 s each on 16 vCPUs (AMD EPYC).", "relaxation of the lowest candidates by B3LYP-D4 in C-PCM water, in PySCF, 6 runs (2 to 19 atoms): 12 to 205 s each on 4 vCPUs (AMD EPYC, Intel Xeon).", "vibrations by B3LYP-D4 in C-PCM water, in PySCF, 4 runs (2 to 13 atoms): 7 to 272 s each on 4 vCPUs (AMD EPYC).", "vibrations by B3LYP-D4 in C-PCM water, in PySCF, 2 runs (19 atoms): 214 to 224 s each on 16 vCPUs (AMD EPYC).", "def2-TZVPD single points in PySCF, in four functionals in SMD water, and in ωB97M-V also in C-PCM and a vacuum, 6 runs (2 to 19 atoms): 11 to 358 s each on 4 vCPUs (AMD EPYC).", "search by a learned potential (OrbMol-v2) plus a model of solvation, 3 runs (2 to 8 atoms): 11 to 142 s each on 4 vCPUs (AMD EPYC)."]}